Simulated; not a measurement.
{"formula": "CaRu2Al10", "space_group": "Cmcm", "property": "relaxed structure and formation energy", "method": {"name": "r²SCAN", "program": "dft", "known_error": "On alloys and other crystals with few anions or none in our tests, it missed measured formation enthalpies by 0.05 eV per atom and volumes by 1.5% on average. Its competing phases and elements may have used one too. Put on one zero, their energies agreed within 0.13 meV per atom in nine of ten, but about one magnetic run in fifty ended in another state."}, "notes": ["A learned potential took the relaxation's first steps, and DFT finished it. No distortion of lower symmetry was looked for, except any that an order of spins or orbitals brings, so the crystal may be unstable against one.", "The hull is built from a list of measured and predicted phases of these elements, in the same method. Most of those were relaxed by a learned potential and then loosely by DFT, which in a few left the potential's cell as it was.", "In our tests the cohesive energies of 22 transition metals missed by 0.4 eV per atom on average, and a compound carries its elements' errors in proportion.", "The states at the Fermi level are averaged over about 0.1 eV.", "A label such as Al1 counts that element's sites, in the structure's order.", "The formation energy is relative to fcc Ca, hcp Ru and fcc Al.", "Our list of phases has no other structure of this formula, so none was compared."], "values": {"formation_energy_eV_per_atom": -0.494, "energy_above_hull_meV_per_atom": 0, "cohesive_energy_eV_per_atom": 4.39, "band_gap_eV": 0.0, "states_at_fermi_level_per_eV_per_atom": 0.31, "unenhanced_sommerfeld_coefficient_mJ_per_K2_per_mol_of_atoms": 0.72, "density_g_per_cm3": 4.03, "volume_Å3_per_atom": 16.23, "magnetic_order": "none", "dimensions_of_bonding": 3, "is_polar": false, "nearest_neighbours_Å": {"Ru–Al": 2.56, "Al–Al": 2.6, "Ca–Al": 3.16}, "neighbours": {"Ca": "16 Al at 3.16 to 3.65 Å and 4 Ru at 3.46 Å", "Ru": "10 Al at 2.56 to 2.74 Å and 2 Ca at 3.46 Å [icosahedron]", "Al1": "2 Ru at 2.57 Å, 8 Al at 2.70 to 2.85 Å and 2 Ca at 3.32 Å", "Al2": "8 Al at 2.60 to 2.92 Å, 2 Ru at 2.62 Å and 2 Ca at 3.20 Å [distorted icosahedron]", "Al3": "8 Al at 2.60 to 3.02 Å, 2 Ru at 2.64 Å and 1 Ca at 3.18 Å", "Al4": "9 Al at 2.65 to 3.02 Å, 2 Ru at 2.74 Å and 1 Ca at 3.16 Å", "Al5": "2 Ru at 2.56 Å, 8 Al at 2.65 to 2.85 Å and 2 Ca at 3.19 and 3.65 Å"}, "lowest_mixture_of_other_formulas": [{"formula": "Ru4Al13", "space_group": "C2/m", "share_of_atoms": 0.475, "formation_energy_eV_per_atom": -0.57}, {"formula": "RuAl6", "space_group": "Cmcm", "share_of_atoms": 0.294, "formation_energy_eV_per_atom": -0.346, "structure_is_from": "the Materials Project"}, {"formula": "CaAl2", "space_group": "Fd-3m", "share_of_atoms": 0.231, "formation_energy_eV_per_atom": -0.363, "structure_is_from": "the Materials Project"}], "energy_above_that_mixture_meV_per_atom": -38}, "structure": {"cell": {"a": 9.063, "b": 10.247, "c": 9.089}, "sites": [["Ca", "4c", 0, 0.1244, 0.25], ["Ru", "8d", 0.25, 0.25, 0], ["Al", "8e", 0.2267, 0, 0], ["Al", "8f", 0, 0.1578, 0.5997], ["Al", "8f", 0, 0.3763, 0.0463], ["Al", "8g", 0.151, 0.6291, 0.25], ["Al", "8g", 0.2255, 0.3634, 0.25]], "relaxed_in": "r²SCAN", "before_relaxation": {"source": "a calculated one from the Alexandria database", "space_group": "Cmcm", "cell": {"a": 9.134, "b": 10.281, "c": 9.162}, "sites": [["Ca", "4c", 0, 0.1248, 0.25], ["Ru", "8d", 0.25, 0.25, 0], ["Al", "8e", 0.2254, 0, 0], ["Al", "8f", 0, 0.1563, 0.5997], ["Al", "8f", 0, 0.3764, 0.0446], ["Al", "8g", 0.1516, 0.6286, 0.25], ["Al", "8g", 0.2231, 0.3636, 0.25]]}}, "notes_on_the_results": {"notes": ["The relaxed crystal is itself among the listed phases, one from Alexandria.", "No lower state came from starting with parallel or opposed spins."]}, "run_times": {"relaxation_and_ground_state": ["The learned potential PET-MAD, first guess at the structure, which DFT may not use (26 atoms): 12 s on 4 vCPUs (Intel Xeon).", "r²SCAN single point, 2 runs (26 atoms): 15 s (72 k-points, light settings) and 30 s (32 k-points, spin-polarised) on 4 vCPUs (AMD EPYC).", "r²SCAN single point, 8 runs: from 12 s (26 atoms, 72 k-points, spin-polarised, light settings) to 20 s (52 atoms, 36 k-points, spin-polarised, light settings) on 16 vCPUs (AMD EPYC), summing to 2.0 min.", "r²SCAN relaxation (26 atoms, 108 k-points, 5 steps): 15 s on 16 vCPUs (AMD EPYC).", "r²SCAN single point with band energies (26 atoms, 108 k-points, bands at 109 k-points): 22 s on 16 vCPUs (AMD EPYC).", "Together these used 46 vCPU-minutes."]}}